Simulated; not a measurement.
{"fragment": "SiH3Cl", "formula": "SiH3Cl", "face": "Ir(111)", "about": "Part of a network of reactions for the thermal atomic layer deposition of Ir on itself. The slab was cut from the crystal at rev-vdW-DF2's lattice (a = 3.859 Å), and is 11.1 Å thick, with its lowest 67% of atoms held. In rev-vdW-DF2's tests of this slab with Cl, CO and an adatom, a finer k-mesh than the energies' moved an energy of adsorption by up to 0.02 eV (1.0%), a wider cell (where the site was the same) by 0.05 eV (2.3%), and more held layers by 0.06 eV (2.9%), where the percentages are of those energies' mean size.", "method": "Plane-wave PAW DFT. rev-vdW-DF2 made the structures and vibrations, from starts that learned potentials proposed, and r²SCAN+rVV10, optB88-vdW and RPBE are single points on those structures. optB88-vdW is close kin to rev-vdW-DF2, so their agreement shows little, and RPBE has no dispersion, so it binds large fragments too weakly. A star marks what is adsorbed. Each fragment is alone in its cell on a clean face, where a film that grows is crowded and rough. Energies are electronic, with no zero-point energy unless they say so. The slab is Ir96, with its lowest 64 atoms held, in a cell of 1.03 nm² by 30 Å, with a dipole correction. Its k-mesh is 2×2 shifted for structures and 3×3 shifted for energies, which are extrapolated from a Gaussian smearing of 0.2 eV. Each energy had a search for lower electronic states. rev-vdW-DF2's also tested for a magnet, and the other methods have spin only where it found one. Free molecules and solids were relaxed in rev-vdW-DF2 too, in cells and meshes of their own, and each method has one cutoff for them and the slab. Atoms count as bonded within 1.22 times the sum of their covalent radii plus 0.1 Å, and hollows of different stacking aren't told apart. Wavenumbers are with the slab held still, so by the reduced mass the stretch of a bond to one of its atoms is too low, by up to about half where that atom is much the lighter.", "search": "The learned potential PET-MAD relaxed 40 starts, which were made by bringing the free molecule down onto the face, so a form that lies behind a barrier isn't among them. Another learned potential relaxed 96 more starts. DFT relaxed 4 of the proposed structures.", "known_errors": ["Against 9 binding energies of H, O and small molecules on Ru, Rh and Ir, derived from measurements, the mean absolute error was 0.33 eV (29% of the mean size) in rev-vdW-DF2, 0.49 (43%) in r²SCAN+rVV10, 0.33 (29%) in optB88-vdW and 0.29 (25%) in RPBE. In rev-vdW-DF2, all of them were too strong. RPBE's error is mostly that of NH₃ and two alkanes, which it binds too weakly or not at all. In rev-vdW-DF2, 7 differences between them of over 0.2 eV (0.61 on average) were 25% off, and 100% had the right sign. So rev-vdW-DF2 missed our pass mark (0.2 eV and 25%, with differences under 50% off and 85% right in sign). Trends between faces are barely tested. No measured case had a halogen, a precursor or a large ligand, or was on Mo or a compound.", "A random 75 early fragments were searched again, about three times as hard and from another seed. In rev-vdW-DF2 that found a state over 0.1 eV lower (3% of a mean formation energy) in 6 of them, by at most 0.8 eV. The larger ones among them had had about 50 to 65 starts on PET-MAD, where later ones have 112."], "first_starts_that_became_something_else_on_PET-MAD": {"SiHCl* + 2 H*": 36, "SiCl* + 3 H*": 4}, "adsorption_energy_eV": {"reaction": "SiH3Cl(g) → SiH3Cl*", "rev-vdW-DF2": -0.44, "r²SCAN+rVV10": -0.58, "optB88-vdW": -0.47, "RPBE": 0.32, "range": "0.90 eV, 199% of their mean size (0.14 eV without RPBE)", "signs": "differ, but only by RPBE's"}, "formation_energy_eV": {"reaction": "SiH4(g) + HCl(g) → SiH3Cl* + H2(g)", "rev-vdW-DF2": -1.19, "r²SCAN+rVV10": -1.37, "optB88-vdW": -1.26, "RPBE": -0.36, "range": "1.01 eV, 97% of their mean size (0.18 eV without RPBE)", "signs": "agree"}, "desorption": {"about": "Whole, by detailed balance with an ideal gas, assuming that every collision sticks with no barrier, on 15 sites a nm². It may react sooner. The adsorbate's atoms vibrate harmonically on a rigid slab, with imaginary modes and those under 50 cm⁻¹ raised to that, which understates the entropy of what is loosely bound.", "°C": [200, 300, 400], "rev-vdW-DF2_zero_point_change_on_adsorbing_eV": 0.01, "free_energy_of_adsorption_at_10_Pa_eV": {"rev-vdW-DF2": [0.67, 0.88, 1.09], "r²SCAN+rVV10": [0.52, 0.73, 0.95], "optB88-vdW": [0.63, 0.84, 1.06]}, "log10_rate_constant_per_s": {"rev-vdW-DF2": [11.1, 11.7, 12.1], "r²SCAN+rVV10": [9.5, 10.4, 11.0], "optB88-vdW": [10.7, 11.4, 11.8], "range": [1.6, 1.3, 1.1]}, "unbound_at_this_structure_or_too_weakly_bound_for_a_rate_in": ["RPBE"]}, "in_rev-vdW-DF2": {"bonded": "Cl to 1 Ir", "bonds_to_the_slab_Å": {"Cl5–Ir(s)": [2.61]}, "own_bonds_Å": {"Si1–H2": 1.48, "Si1–H3": 1.48, "Si1–H4": 1.49, "Si1–Cl5": 2.12}, "bader_charge_e": 0.08, "bader_charges_e": {"Si1": 2.65, "H2": -0.63, "H3": -0.63, "H4": -0.64, "Cl5": -0.66}, "work_function_eV": {"clean": 5.75, "with_it": 4.94}, "d_band_centre_of_the_bonded_atoms_when_clean_eV": -2.13, "largest_move_of_a_slab_atom_Å": 0.06, "wavenumbers_cm-1": "53i 52 58 84 110 121 456 590 596 858 886 900 2173 2199 2212", "structure_Å": "Si1 0.00 0.00 3.51; H2 -0.74 1.21 3.06; H3 1.41 -0.03 3.06; H4 -0.14 -0.24 4.97; Cl5 -0.97 -1.69 2.66; Ir(s) -0.87 -1.52 0.06"}, "doubts": ["Some of these results are doubtful; see the notes after them."], "notes_on_the_results": {"doubts": ["In DFT 3 of its 4 starts didn't stay whole, and the lowest of those became SiCl* + 3 H*, so this minimum may be a high and short-lived one, whose energy is no guide to how strongly the face binds it."]}, "run_times": ["a search for a fragment's poses with the learned potential PET-MAD (101 atoms): 260 s on 16 vCPUs (AMD EPYC).", "relaxations with a learned potential, and not DFT (101 atoms): 34 s on one shared H100.", "rev-vdW-DF2 relaxation of a slab, 5 runs (96 to 101 atoms): 58 to 1,005 s each on 16 vCPUs (AMD EPYC, Intel Xeon).", "rev-vdW-DF2 single point on a slab, with a search for lower electronic states, 3 runs (96 to 101 atoms): 37 to 676 s each on 16 vCPUs (AMD EPYC, Intel Xeon).", "r²SCAN+rVV10 single point on a slab, with a search for lower electronic states, 2 runs (96 to 101 atoms): 273 to 276 s each on 16 vCPUs (AMD EPYC).", "optB88-vdW single point on a slab, with a search for lower electronic states, 2 runs (96 to 101 atoms): 70 s each on 16 vCPUs (AMD EPYC).", "RPBE single point on a slab, with a search for lower electronic states, 2 runs (96 to 101 atoms): 52 to 123 s each on 16 vCPUs (AMD EPYC, Intel Xeon).", "rev-vdW-DF2 force constants of an adsorbate by finite differences in the DFT code (101 atoms): 600 s on 16 vCPUs (AMD EPYC)."]}